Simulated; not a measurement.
{"material": "amorphous SiO₂/largely crystalline HfO₂ with an oxide layer of 75% Ti and 25% Ge", "family": "dipole layers between amorphous silica and largely crystalline hafnia", "design": {"dopant": "Ti", "codopant": "Ge", "share": 25}, "added_cations_1e14_per_cm2": {"Ge": 1.81, "Ti": 5.44}, "method": "Learned potentials made this structure. NEP89 quenched the two films, and PET-MAD relaxed them, and then, with every mass set to 25 u, melted the middle of the stack at 5000 K, held it at 3200 K for 4.5 ps, cooled it to 1400 K in 9 ps and then to 100 K, and relaxed it. r²SCAN at 500 eV (PAW, Γ point, dipole correction) then relaxed it for up to 12 steps, towards 0.12 eV/Å. Atoms tagged 0 stayed where the potentials put them, and those tagged 2 moved as one body. The undoped stacks' and crystalline oxides' values were calculated beforehand in the DFT code, with the same PAW files. A threshold shift is the vacuum step of a blank, which is the same stack with a layer of HfO₂, less this stack's.", "check_against_measurements": "This method missed its check: for six elements, differences between mean shifts were 0.32 V off, where 0.25 was allowed and predicting no change gives 0.44. That supports a large change's direction, and not its size. The other quantities are unchecked. No measured shift was compared for Ge. Measured with Ti alone, in other stacks: about +0.25 V for 1 nm of its oxide (Maeng et al., Applied Physics Letters 96, 082905, 2010).", "limits": "There is no silicon channel, gate metal or fixed charge, and the layer was put at the interface by hand. The potentials have no explicit long-range electrostatics. PET-MAD's energies favour large dipoles more than r²SCAN's do, so it probably exaggerates differences between layers. The slab's free faces can set its gap. The melt's height is fixed by an assumed volume for each oxide, which the added thickness mostly repeats.", "note": "This is one small glass. Its step scatters from glass to glass by 0.6 to 1.2 V, depending on the layer, so only the mean of many is a prediction. A state's shares are as the DFT code divides it among the atoms, and another division would give other shares.", "zero_of_the_shifts": "The blank only adds HfO₂ to HfO₂, which should shift nothing, yet its vacuum step lies 0.26 ± 0.05 V from that of the stack with no layer, for an unknown cause. So the zero of these shifts is unsure by about that much, and those from the blank were mostly more negative than the measured ones. This layer's mean shift is negative from the blank and positive from the stack with no layer, so the calculation doesn't show which way it moves a threshold.", "threshold_shift_of_all_cells_V": {"mean": -0.078, "standard_error": 0.054, "cells": 124, "mean_from_the_stack_with_no_layer": 0.187}, "r2SCAN": {"vacuum_step_hafnia_less_silica_eV": -0.075, "slab_gap_eV": 1.594, "highest_filled_state_shares": {"Si": 0.0, "O": 0.96, "Hf": 0.04, "Ti": 0.0, "Ge": 0.0}, "lowest_empty_state_shares": {"Si": 0.01, "O": 0.21, "Hf": 0.01, "Ti": 0.76, "Ge": 0.01}, "threshold_shift_V": -1.541, "largest_force_left_eV_per_angstrom": 0.077, "dopants": {"Ge": {"effective_coordination_number": 3.96, "oxygen_bond_angstrom": 1.756, "share_of_its_oxygens_on_Si": 0.25, "share_of_its_oxygens_on_Hf": 0.38}, "Ti": {"effective_coordination_number": 4.54, "oxygen_bond_angstrom": 1.882, "share_of_its_oxygens_on_Si": 0.25, "share_of_its_oxygens_on_Hf": 0.58}}, "Si_O_Si_bridges": 44, "oxygens_on_one_Si": 8, "O_O_bonds": 0}, "structure_from_the_learned_potentials": {"cell_angstrom": [10.5, 10.5, 29.0], "elements": "Si O Si O O O O O O Si O O O O Si Si O Si O Si O O O O Si O Si Si O O Si O O Si Si Si O O O Si O Si O O O Si Si Si Si O O O O O O O O O O O Si Si O O Si O O Si O O O O Hf O O O O O O O O O O O Hf Hf Hf O Hf O O O O O Hf Hf O O Hf O Hf O O O Hf O O O O Hf Hf O O Hf O O O O Hf Hf O O Hf Hf O O Hf O O Hf O O O Hf Hf O O O Hf O Hf O Hf O Ti Ti O O Ti Ge O O Ti O O O O O O O Ge O Ti O O Ti O O", "tags": "111010101100101011100001100001100000100110101101111001101110001000011100111121222112111212221112212122221211222122212111211211122111122112212222111111111111111111111111", "positions_angstrom": [[6.88, 8.901, 10.793], [1.747, 10.473, 11.992], [2.482, 9.039, 11.645], [9.895, 1.526, 6.192], [8.524, 5.713, 15.274], [2.95, 8.216, 5.47], [3.487, 8.91, 12.95], [3.954, 6.67, 8.895], [9.926, 1.195, 10.069], [10.164, 3.37, 13.153], [7.539, 0.433, 5.424], [5.524, 9.154, 5.395], [1.505, 7.734, 11.72], [8.316, 4.594, 7.836], [9.155, 5.966, 13.82], [4.426, 3.384, 8.718], [6.446, 9.458, 12.275], [7.292, 4.213, 9.038], [1.746, 2.169, 10.555], [0.412, 2.685, 6.735], [1.203, 8.597, 7.382], [1.874, 0.763, 8.36], [1.94, 2.366, 6.319], [4.279, 8.207, 15.343], [8.295, 6.19, 11.182], [10.326, 4.081, 6.17], [7.068, 9.426, 5.866], [8.041, 10.284, 8.465], [0.317, 2.795, 8.364], [5.645, 8.325, 9.957], [1.927, 1.618, 12.059], [9.375, 7.399, 7.416], [2.1, 6.208, 6.965], [9.219, 7.242, 5.798], [4.06, 9.236, 6.125], [2.875, 1.327, 7.17], [0.99, 2.403, 13.123], [3.12, 4.274, 8.39], [8.546, 5.795, 5.473], [8.808, 2.12, 10.876], [8.241, 1.152, 12.037], [1.636, 7.568, 6.192], [7.957, 7.76, 11.049], [5.764, 4.244, 8.365], [7.724, 2.881, 9.899], [4.642, 2.873, 11.922], [8.265, 1.59, 6.301], [4.255, 8.244, 9.153], [0.653, 6.974, 10.551], [4.504, 3.087, 10.325], [7.536, 10.118, 9.965], [0.289, 7.352, 5.265], [3.415, 0.221, 6.126], [9.91, 6.088, 11.037], [3.204, 8.99, 10.187], [9.588, 9.929, 8.129], [7.393, 5.425, 10.11], [5.346, 6.836, 13.268], [9.427, 7.599, 13.759], [7.849, 1.303, 7.88], [10.303, 8.498, 8.179], [2.657, 5.803, 8.439], [1.542, 6.036, 9.589], [7.112, 9.356, 7.498], [8.732, 4.411, 6.292], [4.313, 8.902, 7.676], [8.168, 8.371, 5.264], [0.832, 1.633, 9.336], [10.407, 4.952, 13.555], [0.039, 8.206, 9.72], [4.19, 2.051, 7.816], [7.878, 3.098, 5.799], [1.794, 1.676, 16.514], [0.72, 5.761, 20.033], [2.386, 5.027, 18.128], [7.698, 0.689, 19.871], [0.766, 4.261, 23.735], [5.387, 9.978, 17.131], [4.267, 4.262, 23.735], [0.767, 9.51, 23.736], [9.519, 1.852, 21.726], [4.337, 0.317, 20.062], [5.816, 5.025, 15.616], [7.767, 9.509, 23.735], [5.162, 1.21, 16.009], [6.054, 6.332, 19.366], [5.686, 8.0, 16.873], [4.268, 9.51, 23.735], [2.549, 6.71, 19.368], [6.018, 9.827, 21.916], [6.016, 1.854, 21.726], [9.518, 9.827, 21.915], [9.363, 8.858, 19.051], [8.008, 5.672, 12.694], [0.373, 4.19, 18.358], [2.516, 8.36, 23.306], [4.264, 7.07, 23.673], [9.36, 5.385, 18.014], [9.518, 3.11, 23.308], [3.121, 0.404, 15.515], [4.268, 5.695, 22.205], [7.769, 4.261, 23.736], [7.77, 7.068, 23.676], [4.269, 1.82, 23.682], [5.964, 10.416, 19.103], [2.517, 4.579, 21.917], [9.696, 2.657, 18.987], [6.847, 8.222, 15.044], [9.518, 4.574, 21.913], [6.018, 3.11, 23.309], [9.518, 8.359, 23.307], [0.088, 1.049, 15.589], [0.767, 7.068, 23.68], [4.269, 0.448, 22.21], [2.512, 7.106, 21.722], [4.245, 5.862, 20.1], [0.768, 1.819, 23.681], [8.532, 0.917, 17.377], [7.632, 2.703, 18.455], [9.557, 6.925, 19.476], [2.519, 1.857, 21.727], [8.401, 10.398, 14.416], [9.571, 0.343, 19.043], [2.517, 3.112, 23.31], [0.713, 0.398, 20.174], [0.87, 10.348, 17.726], [2.456, 0.004, 19.393], [6.019, 4.578, 21.917], [6.018, 7.103, 21.724], [3.828, 4.745, 16.725], [7.865, 6.053, 20.116], [4.522, 6.523, 17.647], [5.964, 1.682, 17.94], [7.769, 0.445, 22.208], [0.767, 5.697, 22.206], [0.779, 7.288, 18.097], [2.869, 8.61, 18.95], [7.768, 1.818, 23.678], [0.769, 0.447, 22.209], [6.536, 4.446, 18.395], [7.77, 5.694, 22.206], [9.521, 7.103, 21.724], [6.017, 8.36, 23.305], [2.519, 9.831, 21.918], [8.901, 1.537, 15.557], [6.894, 0.866, 13.28], [3.416, 1.992, 12.514], [3.851, 2.781, 16.212], [5.465, 8.611, 13.686], [4.898, 5.358, 14.07], [5.36, 10.402, 14.306], [5.995, 8.383, 18.983], [2.934, 9.255, 14.781], [0.939, 3.436, 16.656], [9.277, 8.569, 16.381], [4.801, 4.263, 12.73], [9.589, 3.335, 11.632], [2.596, 1.612, 18.284], [8.165, 3.323, 16.668], [1.47, 8.568, 15.486], [8.563, 8.708, 14.823], [5.899, 1.955, 12.281], [0.449, 8.677, 17.031], [6.77, 1.79, 14.964], [7.168, 6.777, 17.494], [7.59, 5.121, 16.673], [3.363, 5.406, 14.952], [9.112, 2.785, 14.207]]}, "structure_after_r2SCAN": {"cell_angstrom": [10.5, 10.5, 29.0], "elements": "Si O Si O O O O O O Si O O O O Si Si O Si O Si O O O O Si O Si Si O O Si O O Si Si Si O O O Si O Si O O O Si Si Si Si O O O O O O O O O O O Si Si O O Si O O Si O O O O Hf O O O O O O O O O O O Hf Hf Hf O Hf O O O O O Hf Hf O O Hf O Hf O O O Hf O O O O Hf Hf O O Hf O O O O Hf Hf O O Hf Hf O O Hf O O Hf O O O Hf Hf O O O Hf O Hf O Hf O Ti Ti O O Ti Ge O O Ti O O O O O O O Ge O Ti O O Ti O O", "tags": "111010101100101011100001100001100000100110101101111001101110001000011100111121222112111212221112212122221211222122212111211211122111122112212222111111111111111111111111", "positions_angstrom": [[6.916, 8.845, 10.76], [1.749, 10.401, 11.94], [2.503, 8.981, 11.633], [9.895, 1.526, 6.192], [8.627, 5.571, 15.24], [2.95, 8.216, 5.47], [3.517, 8.832, 12.924], [3.954, 6.67, 8.895], [9.924, 1.169, 10.04], [10.212, 3.278, 13.14], [7.539, 0.433, 5.424], [5.524, 9.154, 5.395], [1.524, 7.68, 11.701], [8.316, 4.594, 7.836], [9.229, 5.86, 13.787], [4.426, 3.384, 8.718], [6.477, 9.36, 12.244], [7.294, 4.193, 9.038], [1.744, 2.141, 10.549], [0.412, 2.685, 6.735], [1.203, 8.597, 7.382], [1.874, 0.763, 8.36], [1.94, 2.366, 6.319], [4.353, 8.033, 15.295], [8.32, 6.139, 11.171], [10.326, 4.081, 6.17], [7.068, 9.426, 5.866], [8.041, 10.284, 8.465], [0.317, 2.795, 8.364], [5.683, 8.288, 9.912], [1.948, 1.536, 12.029], [9.375, 7.399, 7.416], [2.1, 6.208, 6.965], [9.219, 7.242, 5.798], [4.06, 9.236, 6.125], [2.875, 1.327, 7.17], [1.029, 2.309, 13.107], [3.12, 4.274, 8.39], [8.546, 5.795, 5.473], [8.817, 2.085, 10.873], [8.28, 1.098, 12.024], [1.636, 7.568, 6.192], [7.998, 7.71, 11.011], [5.764, 4.244, 8.365], [7.735, 2.863, 9.897], [4.68, 2.747, 11.89], [8.265, 1.59, 6.301], [4.276, 8.231, 9.146], [0.657, 6.943, 10.536], [4.525, 3.02, 10.301], [7.554, 10.088, 9.961], [0.289, 7.352, 5.265], [3.415, 0.221, 6.126], [9.928, 6.034, 11.0], [3.233, 8.964, 10.181], [9.588, 9.929, 8.129], [7.39, 5.397, 10.108], [5.355, 6.704, 13.22], [9.51, 7.486, 13.714], [7.849, 1.303, 7.88], [10.303, 8.498, 8.179], [2.657, 5.803, 8.439], [1.537, 6.007, 9.573], [7.112, 9.356, 7.498], [8.732, 4.411, 6.292], [4.313, 8.902, 7.676], [8.168, 8.371, 5.264], [0.828, 1.627, 9.331], [10.483, 4.858, 13.511], [0.048, 8.186, 9.713], [4.19, 2.051, 7.816], [7.878, 3.098, 5.799], [1.871, 1.477, 16.46], [0.804, 5.54, 19.966], [2.474, 4.822, 18.07], [7.792, 0.47, 19.809], [0.861, 4.056, 23.663], [5.476, 9.768, 17.09], [4.362, 4.056, 23.663], [0.862, 9.305, 23.664], [9.614, 1.647, 21.654], [4.428, 0.097, 19.992], [5.925, 4.869, 15.536], [7.862, 9.304, 23.663], [5.235, 1.013, 15.993], [6.139, 6.128, 19.31], [5.774, 7.795, 16.822], [4.364, 9.305, 23.663], [2.635, 6.497, 19.321], [6.113, 9.622, 21.844], [6.111, 1.649, 21.654], [9.614, 9.622, 21.843], [9.447, 8.649, 18.986], [8.054, 5.596, 12.674], [0.468, 3.98, 18.326], [2.612, 8.154, 23.234], [4.359, 6.864, 23.601], [9.446, 5.154, 17.967], [9.613, 2.905, 23.236], [3.197, 0.169, 15.508], [4.363, 5.49, 22.133], [7.865, 4.055, 23.664], [7.865, 6.863, 23.604], [4.364, 1.615, 23.61], [6.058, 10.197, 19.053], [2.612, 4.374, 21.845], [9.792, 2.435, 18.916], [6.922, 8.052, 14.971], [9.613, 4.369, 21.841], [6.113, 2.904, 23.237], [9.613, 8.154, 23.234], [0.164, 0.858, 15.5], [0.863, 6.863, 23.607], [4.364, 0.243, 22.138], [2.607, 6.9, 21.65], [4.33, 5.652, 20.031], [0.863, 1.614, 23.609], [8.62, 0.734, 17.313], [7.728, 2.502, 18.392], [9.636, 6.718, 19.422], [2.614, 1.652, 21.655], [8.453, 10.26, 14.364], [9.662, 0.135, 18.992], [2.613, 2.906, 23.238], [0.804, 0.178, 20.106], [0.941, 10.154, 17.659], [2.548, -0.205, 19.334], [6.114, 4.372, 21.845], [6.114, 6.898, 21.652], [3.922, 4.548, 16.695], [7.95, 5.826, 20.046], [4.605, 6.326, 17.585], [6.062, 1.478, 17.894], [7.864, 0.24, 22.136], [0.862, 5.492, 22.134], [0.842, 7.087, 18.06], [2.934, 8.398, 18.903], [7.863, 1.613, 23.606], [0.864, 0.242, 22.137], [6.597, 4.239, 18.294], [7.865, 5.489, 22.134], [9.616, 6.897, 21.652], [6.113, 8.155, 23.233], [2.614, 9.626, 21.846], [8.989, 1.384, 15.519], [6.928, 0.746, 13.263], [3.444, 1.878, 12.467], [3.929, 2.585, 16.131], [5.53, 8.472, 13.645], [4.964, 5.214, 14.04], [5.448, 10.243, 14.29], [6.082, 8.171, 18.922], [2.963, 9.035, 14.774], [1.016, 3.232, 16.62], [9.318, 8.42, 16.343], [4.858, 4.123, 12.702], [9.621, 3.28, 11.624], [2.692, 1.4, 18.215], [8.26, 3.13, 16.614], [1.505, 8.326, 15.45], [8.629, 8.578, 14.777], [5.905, 1.78, 12.217], [0.499, 8.478, 17.001], [6.818, 1.65, 14.924], [7.26, 6.576, 17.443], [7.687, 4.934, 16.618], [3.44, 5.233, 14.936], [9.173, 2.684, 14.193]]}, "run_times": ["melt and quench of 2 cells with the learned potential PET-MAD, 64 runs (168 atoms): 2,078 to 5,121 s each on 4 vCPUs (AMD EPYC, Intel Xeon).", "r²SCAN relaxation, 128 runs (168 atoms): 101 to 669 s each on 16 vCPUs (AMD EPYC, Intel Xeon).", "HSE06 single point, 4 runs (168 atoms): 376 to 597 s each on 16 vCPUs (AMD EPYC)."]}